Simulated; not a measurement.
{"formula": "C15H14F2N2Si", "space_group": "P-1", "property": "spin–orbit splittings at the band edges", "method": {"name": "r²SCAN with spin–orbit coupling", "program": "dft", "known_error": "In our tests on 11 semiconductors with no atom heavier than tellurium, r²SCAN's split-off energies were typically 5% under the measured ones (in Carrier and Wei, arXiv:cond-mat/0403409), while its gaps are usually too narrow, and its spin splittings have had only one test against measurement (Sakano et al., arXiv:1205.3005)."}, "notes": ["The bands, and so the gap, were made self-consistent with spin–orbit coupling, with no atom moved.", "The crystal has an inversion, which with time reversal keeps every level twofold, so no band's spins are split."], "caution": "The crystal's structure or ground state is in some doubt; see the notes after the results.", "values": {"r²SCAN_gap_without_the_coupling_eV": 2.0, "r²SCAN_gap_with_the_coupling_eV": 2.0, "valence_top_at": "Γ", "conduction_bottom_at": "Γ", "valence_spin_splitting_meV": 0, "valence_spin_splitting_coefficient_α_eV_Å": 0, "conduction_spin_splitting_meV": 0, "conduction_spin_splitting_coefficient_α_eV_Å": 0}, "structure": {"cell": {"a": 7.034, "b": 9.514, "c": 10.282, "alpha": 75, "beta": 87.83, "gamma": 75.61}, "sites": [["N", "2i", 0.2105, 0.1278, 0.4514], ["N", "2i", 0.2622, 0.9868, 0.4942], ["H", "2i", 0.0889, 0.0654, 0.9066], ["H", "2i", 0.0988, 0.4125, 0.3286], ["H", "2i", 0.118, 0.528, 0.0879], ["H", "2i", 0.1789, 0.7924, 1.0134], ["H", "2i", 0.2533, 0.367, 0.9318], ["H", "2i", 0.3123, 0.6125, 0.8772], ["H", "2i", 0.2808, 0.4864, 0.6984], ["H", "2i", 0.3053, 0.4108, 0.4791], ["H", "2i", 0.3489, 0.7078, 0.6294], ["H", "2i", 0.3164, 0.7388, 0.2717], ["H", "2i", 0.3566, 0.9768, 0.2655], ["H", "2i", 0.3748, 0.0943, 0.0215], ["H", "2i", 0.4059, 0.5927, 0.1799], ["H", "2i", 0.4644, 0.237, 0.5576], ["Si", "2i", 0.1205, 0.2456, 0.6195], ["C", "2i", 0.1442, 0.9876, 0.8454], ["C", "2i", 0.1644, 0.0428, 0.708], ["C", "2i", 0.1613, 0.3428, 0.2622], ["C", "2i", 0.172, 0.4075, 0.1257], ["C", "2i", 0.1958, 0.8333, 0.9059], ["C", "2i", 0.227, 0.1873, 0.3125], ["C", "2i", 0.2388, 0.9378, 0.6332], ["C", "2i", 0.2472, 0.3182, 0.039], ["C", "2i", 0.2704, 0.732, 0.8294], ["C", "2i", 0.2921, 0.7838, 0.6919], ["C", "2i", 0.3049, 0.0969, 0.2254], ["C", "2i", 0.3146, 0.1631, 0.0897], ["C", "2i", 0.3405, 0.3251, 0.5752], ["C", "2i", 0.3942, 0.394, 0.6785], ["C", "2i", 0.435, 0.649, 0.2535], ["F", "2i", 0.0367, 0.3151, 0.747], ["F", "2i", 0.0728, 0.672, 0.4761]], "relaxed_in": "r²SCAN+rVV10", "starting_structure": "a measured one from the Crystallography Open Database"}, "ground_state": {"method": "r²SCAN+rVV10", "program": "dft", "energy_above_hull_meV_per_atom": 262, "magnetic_order": "none"}, "notes_on_the_results": {"notes": ["Without the coupling, neither edge is a threefold level that lies clear of the other bands, so no split-off energy is given.", "The remaining notes are on the crystal's structure and ground state.", "Its volume ends 6% smaller than in the measured structure from which it began. The calculation leaves out thermal and zero-point expansion.", "In our tests on crystals of molecules, so narrow a gap in r²SCAN+rVV10 was typically 25 to 40% narrower than HSE06's, which may itself be too narrow."]}, "run_times": {"this_property": ["r²SCAN single point, 2 runs (68 atoms): 16 s (18 k-points) and 31 s (72 k-points) on 16 vCPUs (Intel Xeon).", "r²SCAN single point with band energies, 2 runs (68 atoms, 18 k-points): 11 s (bands at 14 k-points) and 33 s (bands at 64 k-points) on 16 vCPUs (Intel Xeon).", "r²SCAN+SOC single point with band energies (68 atoms, 18 k-points, with a search for the band edges over many further k-points): 21 s on 16 vCPUs (Intel Xeon).", "Together these used 30 vCPU-minutes."]}}